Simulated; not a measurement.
{"formula": "C16H18", "space_group": "C2/c", "property": "spin–orbit splittings at the band edges", "method": {"name": "r²SCAN with spin–orbit coupling", "program": "dft", "known_error": "In our tests on 11 semiconductors with no atom heavier than tellurium, r²SCAN's split-off energies were typically 5% under the measured ones (in Carrier and Wei, arXiv:cond-mat/0403409), while its gaps are usually too narrow, and its spin splittings have had only one test against measurement (Sakano et al., arXiv:1205.3005)."}, "notes": ["The bands, and so the gap, were made self-consistent with spin–orbit coupling, with no atom moved.", "The crystal has an inversion, which with time reversal keeps every level twofold, so no band's spins are split.", "Coordinates of k are in the reciprocal axes of the conventional cell.", "The remaining notes are on the crystal's structure and ground state.", "In a crystal of molecules, the gap in r²SCAN+rVV10 was typically 35 to 45% narrower than by G₀W₀ in our tests."], "structure": {"cell": {"a": 13.07, "b": 6.404, "c": 14.221, "beta": 107.55}, "sites": [["C", "8f", 0.038, 0.1047, 0.1505], ["C", "8f", 0.0389, 0.0496, 0.7211], ["C", "8f", 0.0403, 0.2821, 0.369], ["C", "8f", 0.1108, 0.091, 0.0954], ["C", "8f", 0.1101, 0.2538, 0.0194], ["C", "8f", 0.1131, 0.2131, 0.7364], ["C", "8f", 0.1837, 0.0738, 0.6121], ["C", "8f", 0.1857, 0.2253, 0.6826], ["H", "8f", -0.0014, 0.4323, 0.3542], ["H", "8f", 0.0292, 0.2809, 0.9701], ["H", "8f", 0.0884, 0.2842, 0.4467], ["H", "8f", 0.0943, 0.272, 0.3241], ["H", "8f", 0.1141, 0.3306, 0.7916], ["H", "8f", 0.1394, 0.4038, 0.0544], ["H", "8f", 0.1606, 0.2073, 0.9745], ["H", "8f", 0.2396, 0.082, 0.5692], ["H", "8f", 0.2433, 0.3523, 0.6963]], "relaxed_in": "r²SCAN+rVV10", "starting_structure": "a measured one from the Crystallography Open Database"}, "values": {"r²SCAN_gap_without_the_coupling_eV": 4.07, "r²SCAN_gap_with_the_coupling_eV": 4.07, "valence_top_at": "zone-boundary point k = (1, 0, 0)", "conduction_bottom_at": "near k = (0.5, 0.48, −0.51)", "valence_spin_splitting_meV": 0, "valence_spin_splitting_coefficient_α_eV_Å": 0, "conduction_spin_splitting_meV": 0, "conduction_spin_splitting_coefficient_α_eV_Å": 0}, "ground_state": {"method": "r²SCAN+rVV10", "program": "dft", "energy_above_hull_meV_per_atom": 96, "magnetic_order": "none"}, "notes_on_the_results": {"notes": ["Without the coupling, neither edge is a threefold level that lies clear of the other bands, so no split-off energy is given.", "The remaining notes are on the crystal's structure and ground state.", "Its volume ends 9% smaller than in the measured structure from which it began. The calculation leaves out thermal and zero-point expansion."]}, "run_times": {"this_property": ["r²SCAN single point, 2 runs (68 atoms): 13 s (25 k-points) and 13 s (72 k-points) on 16 vCPUs (Intel Xeon).", "r²SCAN single point with band energies, 2 runs (68 atoms, 25 k-points): 33 s (bands at 63 k-points) and 34 s (bands at 67 k-points) on 16 vCPUs (Intel Xeon).", "r²SCAN+SOC single point with band energies (68 atoms, 25 k-points, with a search for the band edges over many further k-points): 50 s on 16 vCPUs (Intel Xeon).", "Together these used 38 vCPU-minutes."]}}